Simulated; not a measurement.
{"formula": "PdBi2", "space_group": "I4/mmm", "property": "Bader charges", "method": {"name": "r²SCAN+rVV10, with Bader's analysis of the density", "program": "our DFT code", "known_error": "In our tests on over 100 crystals, our DFT code's and VASP's mean charges of an element differed by 0.01 e in the median, and by about 0.3 e at most, in perchlorates, where our DFT code's match a calculation with all the electrons."}, "notes": ["A Bader charge is not an oxidation state: in a salt it's usually smaller, and in an alloy it also counts how the atoms share the space.", "Our own script averages the atoms' charges, and gives any maximum of the density on a bond between two like atoms of a non-metal or metalloid to those atoms.", "Electrons between the atoms, as in an electride, count as an atom's unless the density has a maximum there.", "The values leave out spin–orbit coupling.", "The remaining notes are on the crystal's structure and ground state.", "A real form can lie above another if it is made at high pressure or temperature. DFT can also misrank two forms, as r²SCAN puts rutile above anatase, and hcp Co above bcc."], "values": {"mean_charges_e": {"Pd": -0.44, "Bi": 0.22}, "mean_basin_volumes_Å3": {"Pd": 19.0, "Bi": 27.4}}, "structure": {"cell": {"a": 3.366, "c": 13.033}, "sites": [["Pd", "2a", 0, 0, 0], ["Bi", "4e", 0, 0, 0.3652]], "relaxed_in": "r²SCAN+rVV10", "starting_structure": "a measured one from the Crystallography Open Database"}, "ground_state": {"method": "r²SCAN+rVV10", "program": "our DFT code", "energy_above_hull_meV_per_atom": 49, "magnetic_order": "none"}, "notes_on_the_results": {"notes": ["The remaining notes are on the crystal's structure and ground state.", "The crystal lies 49 meV per atom above another structure of this formula, one from Alexandria in space group Fm-3m."]}, "run_times": {"this_property": ["Our DFT code, r²SCAN+rVV10 single point with Bader charges (3 atoms, 3,087 k-points): 15 s on 4 vCPUs (AMD EPYC)."]}}